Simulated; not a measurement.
{"formula": "CuTi(PO4)2", "space_group": "P2_1/m", "property": "surface energy and band edges", "of": {"face": "(0 1 0)", "termination": "O, with O at 0.09 Å and CuTiP2O4 at 1.25 Å beneath it as cut"}, "method": {"name": "r²SCAN on a slab, with HSE06 for the band edges that are marked so", "program": "dft", "known_error": "Magnets with a gap are untested, and on ten faces of other crystals ionisation energies were on average 0.8 eV too low in r²SCAN and 0.4 eV off in HSE06, and up to 1.7 and 1.1 too low."}, "notes": ["The slab was started in the crystal's magnetic order, and no other was tried at the face.", "The moments are sizes, for each element's outermost atoms, however deep those lie. Each is within a sphere whose radius is about 0.4 of its atom's shortest bond, so a change in that bond at the face changes the value by that alone.", "The cut breaks 4.2 Cu–O (2.04 Å) and 4.2 Ti–O (1.97 Å) bonds per nm², for the two new faces together.", "The slab's atoms weren't shaken in DFT, so any distortion that orders the orbitals at the face may have been missed. In our tests with a U on six faces whose ions have a choice of orbitals, shaking lowered two surface energies, by 12 and 23%.", "The slab is bare and stoichiometric. A learned potential (PET-OMat) chose its cut and starting positions, from which r²SCAN relaxed it, with its middle held. A reconstruction may have been missed.", "The remaining notes are on the crystal's structure and ground state.", "r²SCAN can choose the wrong magnetic order, or give one to a crystal that really has none."], "caution": "The crystal's structure or ground state is in some doubt; see the notes after the results.", "values": {"surface_energy_J_per_m2": 0.43, "ionisation_energy_eV": 7.86, "electron_affinity_eV": 6.23, "ionisation_energy_hse06_eV": 9.28, "electron_affinity_hse06_eV": 5.2, "gap_at_face_eV": 1.63, "tensile_surface_stress_averaged_over_directions_N_per_m": -0.1, "outer_atoms_move_out_from_slab_middle_A": {"O": -0.25}, "moment_within_spheres_of_topmost_atoms_μB": {"Cu": 0.71}, "their_moment_within_spheres_in_the_crystal_μB": {"Cu": 0.7}}, "structure": {"cell": {"a": 4.882, "b": 5.909, "c": 9.766, "beta": 91.17}, "sites": [["Cu", "2e", 0.0968, 0.25, 0.2125], ["Ti", "2e", 0.4546, 0.25, 0.7222], ["P", "2e", 0.5801, 0.25, 0.4013], ["P", "2e", 0.8915, 0.25, 0.9039], ["O", "2e", 0.191, 0.25, 0.8632], ["O", "2e", 0.271, 0.25, 0.3839], ["O", "2e", 0.6496, 0.25, 0.5563], ["O", "2e", 0.8624, 0.25, 0.0564], ["O", "4f", 0.2706, 0.5541, 0.1687], ["O", "4f", 0.2881, 0.5393, 0.6661]], "relaxed_in": "r²SCAN", "starting_structure": "a calculated one from the Materials Project", "slab": {"atoms": 144, "thickness_A": 17.7, "surface_cell": {"a": 9.77, "b": 9.76, "gamma": 88.8}}}, "ground_state": {"method": "r²SCAN", "program": "dft", "energy_above_hull_meV_per_atom": 25, "magnetic_order": "antiferromagnetic"}, "notes_on_the_results": {"notes": ["The remaining notes are on the crystal's structure and ground state.", "Learned potentials relaxed some other structures of this formula and put them higher, and DFT didn't calculate them, so one may still be lower.", "Without a U, the gap in r²SCAN of a compound with moments on an open d shell can be several times too narrow."]}, "run_times": {"this_property": ["The learned potential PET-OMat, first guess at the structure, which DFT may not use (48 atoms): 12 s on 4 vCPUs (AMD EPYC).", "The learned potential PET-OMat, screening and relaxations of candidate slabs, 6 runs: from 8 s (at most 96 atoms) to 23 min (at most 200 atoms, 9 faces) on 16 vCPUs (AMD EPYC), summing to 43 min.", "r²SCAN relaxation in a fixed cell, 6 runs (4 k-points, spin-polarised, cell with vacuum): from 93 s (96 atoms, 8 steps) to 6.2 min (240 atoms, 8 steps) on 16 vCPUs (AMD EPYC), summing to 21 min.", "r²SCAN single point, 12 runs (spin-polarised): from 17 s (48 atoms, 30 k-points) to 4.5 min (240 atoms, 4 k-points, cell with vacuum) on 16 vCPUs (AMD EPYC), summing to 18 min.", "r²SCAN single point with band energies, 4 runs (spin-polarised): from 13 s (48 atoms, 18 k-points, bands at 1 k-point) to 6.9 min (192 atoms, 6 k-points, bands at 14 k-points, cell with vacuum) on 16 vCPUs (AMD EPYC), summing to 19 min.", "HSE06 single point with band energies (48 atoms, 18 k-points, bands at 2 k-points, spin-polarised): 2.2 min on 32 vCPUs (AMD EPYC).", "HSE06 single point, 3 runs (spin-polarised, cell with vacuum): from 6.4 min to 7.1 min (both of those: 144 atoms, 2 k-points) on 16 vCPUs (AMD EPYC), summing to 20 min.", "Together these used 33 vCPU-hours.", "These runs were for 3 cuts of its faces together."]}}